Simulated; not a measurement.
{"material": "amorphous Si₇₇Y₂₃ oxynitride with 17% N", "nominal_atomic_percent": {"N": 10.79, "O": 52.68, "Si": 28.13, "Y": 8.4}, "how_its_cells_were_made": "The learned potential PET-MAD-S 1.6 cooled 6 melts of about 99 atoms (starting temperature 3900 to 4400 K) at 85 to 96 K/ps, with its pressure corrected to DFT's, to 45% of their starting temperature, and then to 300 K in a few ps. VASP, in r²SCAN+rVV10 without spin, then relaxed each glass's atoms and volume at 0 K. Springs kept the hot anions from pairing. So fast a quench leaves more disorder than a real glass has, and the composition may really crystallise or unmix.", "cell": "Number 6 of 6. One cell's values scatter about the glass's.", "atoms_in_the_cell": {"N": 10, "O": 51, "Si": 27, "Y": 8}, "structure": {"method": "A learned potential's quench, last relaxed in r²SCAN+rVV10 by our DFT code.", "cubic_cell_side_angstrom": 10.739, "positions_angstrom": {"N": [[9.65, 1.34, 10.39], [2.11, 2.97, 4.33], [0.85, 2.63, 1.65], [1.58, 5.27, 6.27], [5.29, 4.6, 10.33], [3.79, 7.34, 7.46], [4.42, 5.16, 6.61], [9.22, 3.62, 8.92], [3.63, 9.59, 9.23], [7.83, 1.16, 8.18]], "O": [[5.32, 5.39, 2.19], [0.23, 7.61, 6.17], [9.93, 9.57, 0.4], [3.46, 0.91, 5.36], [9.27, 1.57, 2.22], [6.83, 4.66, 5.3], [5.75, 2.78, 1.46], [1.57, 7.81, 10.05], [9.95, 6.03, 9.61], [1.75, 7.65, 2.52], [6.12, 7.31, 5.96], [6.28, 7.32, 10.57], [7.79, 9.39, 7.06], [3.27, 3.89, 1.2], [0.19, 3.07, 6.13], [6.56, 1.25, 5.78], [9.49, 5.41, 6.0], [0.34, 6.0, 3.97], [0.81, 0.14, 5.18], [7.86, 8.84, 2.11], [7.73, 5.42, 10.62], [8.77, 0.34, 4.63], [6.36, 6.16, 8.28], [4.64, 1.96, 9.82], [3.51, 6.41, 0.33], [1.76, 2.85, 9.84], [8.05, 8.35, 4.95], [8.01, 6.44, 3.09], [2.46, 2.97, 7.22], [2.67, 9.56, 1.01], [4.03, 1.44, 2.91], [10.2, 6.8, 1.5], [1.26, 5.09, 0.2], [5.74, 0.18, 1.13], [2.3, 5.61, 8.72], [2.67, 9.63, 3.87], [1.24, 10.55, 9.72], [6.76, 1.19, 3.16], [4.42, 8.36, 2.33], [2.64, 9.7, 6.69], [6.24, 9.84, 4.66], [7.22, 2.49, 10.32], [7.47, 9.71, 9.87], [8.42, 3.0, 6.4], [4.81, 3.12, 4.78], [10.02, 8.33, 3.54], [5.33, 9.45, 7.05], [5.96, 3.12, 7.28], [9.3, 3.86, 0.84], [9.7, 10.07, 8.52], [8.88, 3.73, 3.95]], "Si": [[8.02, 10.22, 8.44], [2.91, 8.77, 2.51], [2.11, 6.28, 10.24], [2.94, 5.87, 7.18], [2.38, 10.44, 5.24], [1.73, 3.51, 5.84], [5.29, 6.56, 7.1], [4.34, 5.11, 0.99], [0.2, 6.13, 5.59], [5.44, 1.35, 2.19], [8.35, 7.96, 3.41], [9.15, 4.74, 10.15], [3.86, 9.04, 7.61], [6.31, 5.88, 9.88], [10.36, 10.57, 9.96], [0.24, 7.16, 2.83], [7.2, 2.11, 6.94], [3.56, 2.18, 4.31], [2.26, 9.3, 10.18], [5.67, 2.94, 10.53], [1.79, 3.55, 0.62], [6.58, 8.87, 5.95], [8.47, 4.27, 5.42], [7.16, 0.43, 4.55], [10.07, 2.39, 1.08], [5.45, 3.99, 5.97], [8.52, 2.19, 9.37]], "Y": [[10.6, 2.07, 4.06], [8.05, 0.06, 1.24], [7.33, 4.6, 2.47], [5.09, 8.98, 0.41], [2.99, 1.44, 8.7], [8.84, 7.64, 0.15], [0.56, 4.09, 8.26], [9.9, 9.4, 5.73]]}}, "density": {"method": "The volume that VASP's r²SCAN+rVV10 gave after the learned potential's quench.", "known_error": "It was 4% from the measured density (root mean square) in 45 oxide glasses and dense films.", "g_per_cm3": 3.25}, "thermal_conductivity": {"method": "Calculated by the harmonic theory of Allen and Feldman, in r²SCAN+rVV10 without spin, by our plane-wave PAW DFT code. That relaxed the cell's atoms again at its volume, to 0.003 eV/Å, and found its force constants by perturbation theory, at 500 eV and Γ. They were interpolated to 4×4×4 wavevectors, with the long-ranged forces of the Born charges. A mode's diffusivity sums its couplings to the others by the heat flux, and we gave that sum's delta function a Gaussian's standard deviation of 1.5 meV, which is four spacings of the lower half of the modes. The modes have Bose–Einstein statistics, and the structure is frozen at every temperature. Anharmonicity, the long free paths of sound waves, any electrons' heat and a film's interfaces are left out.", "known_error": "It usually reads low, and it failed its check on films. For about 55 bulk oxide glasses at room temperature, it gave a median 0.8 of the measured value, and 0.65 to 1.1 for eight in ten. About a quarter of those were measured as diffusivities, which we multiplied by our own heat capacities. For 19 oxide and nitride films the median was 0.8 too, but that range was 0.5 to 1.6, and it predicted the changes between one laboratory's films no better than assuming none. In–Zn and In–Ga–Zn oxides read 0.45 to 0.75, and no oxide of Hf or Zr could be checked. Other temperatures are nearly unchecked, and the cold values can be much lower still, as Si₃N₄'s was at 100 K.", "at_300_k_w_per_m_k": 0.82, "along_x_y_and_z_at_300_k_w_per_m_k": [0.878, 0.8, 0.781], "by_temperature_w_per_m_k": {"100 K": 0.388, "150 K": 0.549, "200 K": 0.667, "250 K": 0.754, "300 K": 0.82, "400 K": 0.912, "500 K": 0.969, "600 K": 1.01}}, "dielectric_response": {"method": "Perturbation theory in r²SCAN+rVV10 by our DFT code, on a shifted 2×2×2 mesh, with the ions' part from the harmonic modes at Γ. One soft mode can dominate that part in a cell.", "known_error": "These weren't themselves checked against measurements. In 356 oxide cells both constants were a median 2% above those of a method in VASP, whose static constant erred by about 25% against measured oxides. That one was 1.6 to 1.8 times too high for five of nine films with much La or Zr, and only 0.4 to 0.6 of the four highest measured constants, those of Nb₂O₅, SrTa₂O₆, LaLuO₃ and a bismuth borate.", "electronic_dielectric_constant": 2.94, "static_dielectric_constant": 8.23, "mean_born_charges_e": {"N": -2.15, "O": -1.86, "Si": 3.24, "Y": 3.65}}, "run_times": ["r²SCAN+rVV10 relaxation, perturbation theory with a field and Allen–Feldman sums in our DFT code (96 atoms): 369 s on 16 vCPUs (AMD EPYC)."]}